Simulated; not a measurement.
{"formula": "MnFeF4", "space_group": "Pnc2", "property": "Bader charges", "method": {"name": "r²SCAN+U (U = 1.7 eV on Mn and 2.5 eV on Fe), with Bader's analysis of the density", "program": "our DFT code", "known_error": "In our tests on over 100 crystals, our DFT code's and VASP's mean charges of an element differed by 0.01 e in the median, and by about 0.3 e at most, in perchlorates, where our DFT code's match a calculation with all the electrons."}, "notes": ["A Bader charge is not an oxidation state: in a salt it's usually smaller, and in an alloy it also counts how the atoms share the space.", "Our own script averages the atoms' charges, and gives any maximum of the density on a bond between two like atoms of a non-metal or metalloid to those atoms.", "The remaining notes are on the crystal's structure and ground state.", "In our tests on five chlorides and bromides, the gap in r²SCAN with a U was up to 1.5 eV too narrow. We have tested no fluoride, whose gap may be several eV too narrow.", "r²SCAN+U can choose the wrong magnetic order, or give one to a crystal that really has none."], "structure": {"cell": {"a": 5.415, "b": 4.881, "c": 5.722}, "sites": [["Mn", "2a", 0, 0, 0], ["Fe", "2b", 0.5, 0, 0.3231], ["F", "4c", 0.1707, 0.222, 0.2804], ["F", "4c", 0.3352, 0.7326, 0.5532]], "relaxed_in": "r²SCAN+U (U = 1.7 eV on Mn and 2.5 eV on Fe)", "starting_structure": "a calculated one from the Alexandria database"}, "values": {"mean_charges_e": {"Mn": 1.66, "Fe": 1.61, "F": -0.82}, "mean_basin_volumes_Å3": {"Mn": 10.1, "Fe": 9.8, "F": 13.9}}, "ground_state": {"method": "r²SCAN+U", "program": "our DFT code", "energy_above_hull_meV_per_atom": 16, "magnetic_order": "antiferromagnetic"}, "notes_on_the_results": {"notes": ["The remaining notes are on the crystal's structure and ground state.", "Another structure of this formula, one built by analogy with a form of MgMnF₄, in space group P2_1/c, lies 15 meV per atom below the crystal."]}, "run_times": {"this_property": ["Our DFT code, r²SCAN+U single point with Bader charges (12 atoms, 250 k-points, spin-polarised): 32 s on 16 vCPUs (AMD EPYC)."]}}